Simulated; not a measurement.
{"formula": "BiMn2I8", "space_group": "C2/m", "property": "orbital make-up of the electronic states", "method": {"name": "r²SCAN+U+rVV10 (U = 1.7 eV on Mn), with Löwdin's projections of the states", "program": "our DFT code", "known_error": "In our tests on eleven compounds of Cr to Ni, VASP's U, which acts on other orbitals than our DFT code's, gave the d states 1 to 9 points more of the valence edge, in one made the lowest empty state another band's, and moved the d states' centre up by up to 0.4 eV and the anion's p down by up to 0.6 in the five where those were compared, while another choice of orbitals often changes a share by 10 to 60% of itself."}, "notes": ["Our DFT code projects the states on free atoms' orbitals, made orthogonal by Löwdin's method, and our own script averages over energy, so counts and shares are approximate.", "A shell's centre is the mean energy of the middle 80% of its filled states, over all its element's atoms, and its marks are the means around their 10% and 90% points. Its count includes its share of the bonds, so a formally empty shell has one too.", "Energies are from the valence-band top, and states are counted down to −12 eV, or −17 for Bi 6s, Bi 6p and I 5p. A shell may have gaps between its marks, so its centre is a mean and needn't be a level. Weight in a distant band can pull a mark far out, and the centre too.", "The U lowers the filled states of the shell that it acts on and raises the empty ones, so these figures depend on its size.", "The shares of the highest filled and the lowest empty state are means over any states that are degenerate with them. Those within 0.3 eV can differ, since a flatter band nearby can outweigh that state.", "The rest of the states lies in shells that aren't named, such as most elements' outer s, or in no orbital, as between the atoms. Most metals' empty p shells aren't projected on, so their neighbours' counts and shares take in part of that weight.", "These states are calculated without spin–orbit coupling, which would split Bi 6p and I 5p.", "The remaining notes are on the crystal's structure and ground state.", "In our tests on five chlorides and bromides, the gap in r²SCAN with a U was up to 1.5 eV too narrow.", "With spin–orbit coupling a gap in r²SCAN+U+rVV10 is usually too narrow, so it needn't be nearer the real one than the gap without.", "r²SCAN+U+rVV10 can choose the wrong magnetic order, or give one to a crystal that really has none."], "caution": "The crystal's structure or ground state is in some doubt; see the notes after the results.", "structure": {"cell": {"a": 12.156, "b": 11.495, "c": 7.001, "beta": 99.95}, "sites": [["Bi", "2a", 0, 0, 0], ["Mn", "4i", 0.2199, 0, 0.6655], ["I", "4i", 0.2275, 0, 0.2811], ["I", "4i", 0.4423, 0, 0.7736], ["I", "8j", 0.1074, 0.1865, 0.7746]], "relaxed_in": "r²SCAN+U+rVV10 (U = 1.7 eV on Mn)", "starting_structure": "a calculated one from the Alexandria database"}, "values": {"filled_shells": {"Bi 6s": {"electrons_per_atom": 2.0, "centre_eV": -10.31, "lower_mark_eV": -12.8, "upper_mark_eV": -4.5}, "Bi 6p": {"electrons_per_atom": 2.3, "centre_eV": null, "lower_mark_eV": null, "upper_mark_eV": -2.1}, "Mn 3d": {"electrons_per_atom": 5.3, "centre_eV": -3.68, "lower_mark_eV": -4.1, "upper_mark_eV": -1.5}, "I 5p": {"electrons_per_atom": 5.3, "centre_eV": -1.55, "lower_mark_eV": -3.4, "upper_mark_eV": -0.4}}, "shares_within_0.3_eV_of_the_valence_band_top_percent": {"I 5p": 91, "Mn 3d": 6, "Bi 6s": 1, "the rest": 1}, "shares_within_0.3_eV_of_the_conduction_band_bottom_percent": {"I 5p": 91, "Mn 3d": 3, "Bi 6p": 2, "the rest": 4}, "shares_of_the_highest_filled_state_percent": {"I 5p": 93, "Mn 3d": 3, "Bi 6s": 2, "the rest": 2}, "shares_of_the_lowest_empty_state_percent": {"I 5p": 88, "Bi 6p": 4, "Mn 3d": 3, "the rest": 5}}, "ground_state": {"method": "r²SCAN+U+rVV10", "program": "our DFT code", "energy_above_hull_meV_per_atom": 115, "magnetic_order": "antiferromagnetic"}, "notes_on_the_results": {"notes": ["Part of Bi 6p lies far down, among the s bands, which pull its lower mark down to −10.2 eV, and can pull its centre too, which comes out at −3.68 eV, so neither is given as a value.", "The remaining notes are on the crystal's structure and ground state.", "The ground state's band edges weren't searched for again with spin–orbit coupling, so its gap with that may be too wide."]}, "run_times": {"this_property": ["Our DFT code, r²SCAN+U+rVV10 single point with density of states (22 atoms, 4×4×4 k-mesh, 7×7×7 k-mesh for the density of states, spin-polarised): 7.3 min on 16 vCPUs (Intel Xeon)."]}}